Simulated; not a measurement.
{"title": "I* + H* → HI(g), at neighbouring atoms of two dimers in one row (Si–I and Si–H) on Si(001)-2×1", "sort": "recombinative desorption", "process": "epitaxy on Si from the vapour, or its doping, pretreatment or contamination", "equation": "I* + H* → HI(g)", "surface": "Si(001)-2×1: rows of dimers, eight to a cell. It is clean but for the reacting site. The site is neighbouring atoms of two dimers in one row (Si and Si), of which the first bears I and the second H. In the equation, * marks a group on the surface.", "series": [{"series": "recombinative desorption, as the reaction changes (crystal: Si; face: (001)-2×1; cover of the other sites: none; site: neighbouring atoms of two dimers in one row)", "what_changes": "the reaction", "here": "I* + H* → HI(g), at neighbouring atoms of two dimers in one row (Si–I and Si–H)"}, {"series": "recombinative desorption, as the site changes (reaction: I* + H* → HI(g); crystal: Si; face: (001)-2×1; cover of the other sites: none)", "what_changes": "the site", "here": "at neighbouring atoms of two dimers in one row (Si–I and Si–H)"}, {"series": "recombinative desorption, as the crystal changes (reaction: I* + H* → HI(g); face: (001)-2×1; cover of the other sites: none; site: neighbouring atoms of two dimers in one row)", "what_changes": "the crystal", "here": "Si, at neighbouring atoms of two dimers in one row (Si–I and Si–H)"}, {"series": "recombinative desorption, as the cover of the other sites changes (reaction: I* + H* → HI(g); crystal: Si; face: (001)-2×1; at neighbouring atoms of two dimers in one row (Si–I and Si–H))", "what_changes": "the cover of the other sites", "here": "none"}, {"series": "recombinative desorption, as the site's atoms change (reaction: I* + H* → HI(g); crystal: Si; face: (001)-2×1; cover of the other sites: none; site: neighbouring atoms of two dimers in one row)", "what_changes": "the site's atoms", "here": "at neighbouring atoms of two dimers in one row (Si–I and Si–H)"}], "method": {"slab": "The slab has 7 atomic layers, and was built at the bulk's r²SCAN+rVV10 lattice constants. Its lowest two layers are held, as is the underside's ending of H. The top's reconstruction and cover were chosen, and weren't tested against others. For this record DFT relaxed all but the 64 held atoms of the slab's 146 (Si₁₁₂H₃₃I), in a periodic cell of 15.37 by 15.37 Å at 90° (2.36 nm²) that is 25 Å high.", "dft": "Plane-wave PAW DFT in our DFT code, with a cutoff of 510 eV (around which the plane waves fade out), the single k-point (0.25, 0.25), Gaussian smearing of 0.02 eV and a dipole correction. Each gas is one molecule in a box, at the same cutoff. Structures were converged on r²SCAN+rVV10's own forces, to 0.03 eV/Å unless a doubt says otherwise, by our optimiser, in which a learned potential only chooses the next point. Each energy is then a single point with a search for lower electronic states, magnetic ones included. The values in HSE06-D3(BJ), rev-vdW-DF2 and RPBE are such single points on r²SCAN+rVV10's structures, and not those methods' own minima or saddles. RPBE has no dispersion term, so can put a state that dispersion binds, as it does a large adsorbed molecule, far too high.", "search": "Paths were searched with the potential PET-MAD (PET-MAD-S 1.6, learned from r²SCAN without spin), with D3(BJ) added. From 1 choice of reacting atoms it relaxed 80 poses with the bonds half made, tried to climb from 1 of them to saddles, and drove the bonds from 10 other starts, and found 10 paths, repeats included. One of the lowest paths was then tried in DFT. A lower path, or another reaction altogether, may exist.", "zero_point_terms": "They are harmonic, from the vibrations of 9 atoms at and around the reacting bonds, with all the others held. Each is for r²SCAN+rVV10's own states, and needn't suit a method whose value is between others."}, "known_errors": ["This sort of step missed our check against measurements. Against 6 measured barriers to the desorption of H₂ from Si, Ge and diamond, and of HCl and HBr from Ge, with zero-point terms added and the lowest of our mechanisms for each, r²SCAN+rVV10 was off by 0.33 eV on average (15% of their mean size), and too high in 4. On the same structures the error was 0.34 eV (15%) in HSE06-D3(BJ), 0.43 eV (19%) in rev-vdW-DF2, 0.49 eV (21%) in RPBE. Of 8 differences over 0.3 eV between those cases, r²SCAN+rVV10 had the right sign in 8, and was off by 0.63 eV (39%) on average. Most of the references rest on desorption peaks with an assumed prefactor, and are uncertain by about 15%. The largest misses, on diamond, are each for one mechanism. ", "In 94 random steps of this kind, a second search with two to four times the tries found a path more than 0.1 eV lower, or one with no barrier, in 6, where barriers averaged 1.0 eV. Six slower ones hadn't ended, and neither search can find a mechanism that wasn't among its routes.", "On our structures, mostly of non-metals, VASP's single points repeated 133 of r²SCAN+rVV10's barriers to 0.008 eV on average (1% of their mean size), and 159 reaction energies to 0.012 eV (1%). A finer k-mesh moved such values by under 0.01 eV on average (under 1%), and by 0.17 eV at most.", "Energies are electronic ones, extrapolated to no smearing, with no zero-point, thermal or entropy terms and no spin–orbit coupling. They hold for this slab and coverage, and the slab's size wasn't varied for this case."], "doubts": ["Some of these results are doubtful; see the notes after them."], "reacting_bonds": {"site_and_mechanism": "the two groups join and leave", "bonds_to_form": ["I145–H146"], "bonds_to_break": ["Si15–H146"], "bonds_free_to_break_or_stay": ["Si11–I145"]}, "outcome": "No saddle was found. The atoms were dragged into the product's bonding, and fell out of it when they were let go. So as far as it was followed, the step needs only the rise to the products apart. The rest of the way to the gas wasn't calculated.", "values": [{"quantity": "rise with no saddle", "definition": "The energy of the products apart less that of the surface before the step. r²SCAN+rVV10 found no saddle on the way. The other methods didn't test for one.", "eV": {"r²SCAN+rVV10": 2.89, "HSE06-D3(BJ)": 2.88, "rev-vdW-DF2": 2.44, "RPBE": 2.06}, "agreement": "The slab's 3 methods with dispersion span 0.45 eV, or 16% of r²SCAN+rVV10's value.", "zero_point_term_to_add_eV": {"r²SCAN+rVV10": -0.1}}, {"quantity": "reaction energy", "definition": "The energy of the products apart less that of the surface before the step. It's negative where the step releases energy. The surface after is the lowest of 3 relaxed forms.", "eV": {"r²SCAN+rVV10": 2.89, "HSE06-D3(BJ)": 2.88, "rev-vdW-DF2": 2.44, "RPBE": 2.06}, "agreement": "The slab's 3 methods with dispersion agree on the sign, and span 0.45 eV, or 16% of r²SCAN+rVV10's value. RPBE, without dispersion, has the same sign as r²SCAN+rVV10.", "zero_point_term_to_add_eV": {"r²SCAN+rVV10": -0.1}}], "notes": ["The path was built on another form of the surface, to which the potential relaxed it. In DFT that lies 0.19 eV below the prepared one, whose place it takes as the reference.", "HSE06-D3(BJ)'s values are less sure, since the program warned of the surface before the step and the surface after the step (dispersion reference change)."], "states": {"about": "All of these are r²SCAN+rVV10's, unless a key names another method. An atom's number is its place in the cell, and a bonded neighbour is any atom within about 1.3 times the sum of the covalent radii, which at a saddle can be a mere contact. Energies count from the surface before the step, with any arriving gas far away. Stiff vibrations are the harmonic ones above 1300 cm⁻¹, of the atoms around the reacting bonds alone. Bader's charges are left out where their basins were doubtful, and on a slab with covalent bonds between like atoms, where their signs can mislead. Löwdin's are on another scale, and are too positive by the electrons that their orbitals miss, as their mean shows. Atoms' moments are Hirshfeld's. A slab's gap and edges are those of the whole thin slab at its k-points, surface states and underside included, so they aren't the material's own. Those points omit Γ, so they can overstate even the slab's gap, and serve only to compare states. Where a molecule has no bound empty level, its LUMO is a state of its box. The dipole is the whole cell's, and is positive where its positive end is on top.", "in_order": [{"state": "the surface before the step", "is": "a minimum", "energy_eV": 0.0, "lengths_Å": {"I145–H146": 3.98, "Si15–H146": 1.49, "Si11–I145": 2.48}, "stiff_vibrations_per_cm": [2172], "bonded_neighbours_Å": {"Si11": "Si23 2.35, Si27 2.35, Si12 2.39, I145 2.48", "Si15": "H146 1.49, Si27 2.35, Si31 2.36, Si16 2.40", "I145": "Si11 2.48", "H146": "Si15 1.49"}, "loewdin_charges_e": {"Si11": 0.19, "Si15": 0.17, "I145": -0.11, "H146": -0.03, "mean of all atoms": 0.04}, "moments_muB": {"cell": 0.0, "Si16": -0.56, "Si12": 0.56}, "gap_eV": {"r²SCAN+rVV10": 0.6, "HSE06-D3(BJ)": 0.97}, "band_edges_from_the_vacuum_eV": {"r²SCAN+rVV10": {"highest_filled": -5.32, "lowest_empty": -4.72}, "HSE06-D3(BJ)": {"highest_filled": -5.48, "lowest_empty": -4.51}}, "dipole_e_Å": -0.33}, {"state": "the path's start", "is": "a minimum", "energy_eV": 0.0, "lengths_Å": {"I145–H146": 3.97, "Si15–H146": 1.49, "Si11–I145": 2.48}}, {"state": "the path's end", "is": "no minimum, but the point to which the atoms were dragged", "energy_eV": 2.94, "lengths_Å": {"I145–H146": 1.61, "Si15–H146": 3.94, "Si11–I145": 4.11}}, {"state": "the surface after the step", "is": "a minimum", "bonded_neighbours_Å": {"Si11": "Si27 2.33, Si23 2.33, Si12 2.34", "Si15": "Si16 2.34, Si31 2.39, Si27 2.39"}, "loewdin_charges_e": {"Si11": 0.24, "Si15": -0.12, "mean of all atoms": 0.04}, "gap_eV": {"r²SCAN+rVV10": 0.58, "HSE06-D3(BJ)": 0.96}, "band_edges_from_the_vacuum_eV": {"r²SCAN+rVV10": {"highest_filled": -5.35, "lowest_empty": -4.76}, "HSE06-D3(BJ)": {"highest_filled": -5.51, "lowest_empty": -4.55}}, "dipole_e_Å": -0.33}, {"state": "the leaving gas", "is": "a molecule of HI", "lengths_Å": {"I145–H146": 1.61}, "stiff_vibrations_per_cm": [2321], "bonded_neighbours_Å": {"I145": "H146 1.61", "H146": "I145 1.61"}, "loewdin_charges_e": {"I145": -0.04, "H146": 0.11, "mean of all atoms": 0.04}, "homo_lumo_gap_eV": {"r²SCAN+rVV10": 5.62, "HSE06-D3(BJ)": 6.19}}]}, "structures": {"about": "Positions in Å of the reacting groups and the atoms that hold them, with the vacuum along +z. The slab is periodic in its plane, so two bonded atoms may be printed a cell apart. The minima and saddles are r²SCAN+rVV10's.", "the path's start": "Si11 8.42 7.69 14.94; Si12 10.82 7.66 14.92; Si15 8.37 11.54 14.99; Si16 10.76 11.53 14.95; Si23 7.78 5.78 13.73; Si27 7.78 9.62 13.76; Si31 7.80 13.50 13.81; I145 7.40 7.65 17.20; H146 7.85 11.52 16.39", "the surface after the step": "Si11 8.68 7.69 14.54; Si12 10.90 7.69 15.26; Si15 8.32 11.53 15.26; Si16 10.54 11.53 14.53; Si23 7.79 5.66 13.80; Si27 7.79 9.72 13.80; Si31 7.79 13.35 13.80"}, "notes_on_the_results": {"doubts": ["In at least one state a bare dimer is flat, with opposed spins, where the clean face's are buckled. "]}, "run_times": ["relaxations with the learned potential PET-MAD and D3(BJ) (146 atoms): 55 s on 8 vCPUs (Intel Xeon).", "r²SCAN+rVV10 relaxation in our DFT code, with the learned potential PET-MAD choosing the steps, 9 runs (144 to 146 atoms): 152 to 809 s each on 16 vCPUs (AMD EPYC, Intel Xeon).", "r²SCAN+rVV10 single point in our DFT code, with a search for lower electronic states, 11 runs (144 to 146 atoms): 203 to 883 s each on 16 vCPUs (AMD EPYC, AMD EPYC 9755, Intel Xeon).", "search for the step's paths with the learned potential PET-MAD and D3(BJ) (146 atoms): 754 s on 16 vCPUs (AMD EPYC).", "r²SCAN+rVV10 search for saddles and their ends in our DFT code, with the learned potential PET-MAD choosing the steps (146 atoms): 4,529 s on 16 vCPUs (Intel Xeon).", "r²SCAN+rVV10 relaxation of a molecule in our DFT code, with the learned potential PET-MAD choosing the steps (2 atoms): 36 s on 8 vCPUs (Intel Xeon).", "r²SCAN+rVV10 single point of a molecule in our DFT code, with a search for lower electronic states (2 atoms): 45 s on 8 vCPUs (Intel Xeon).", "rev-vdW-DF2 single point of a molecule in our DFT code, with a search for lower electronic states (2 atoms): 18 s on 8 vCPUs (Intel Xeon).", "RPBE single point of a molecule in our DFT code, with a search for lower electronic states (2 atoms): 11 s on 8 vCPUs (AMD EPYC).", "HSE06-D3(BJ) single point of a molecule in our DFT code, with a search for lower electronic states (2 atoms): 20 s on 8 vCPUs (AMD EPYC).", "rev-vdW-DF2 single point in our DFT code, with a search for lower electronic states, 2 runs (144 to 146 atoms): 63 to 151 s each on 16 vCPUs (AMD EPYC).", "RPBE single point in our DFT code, with a search for lower electronic states, 2 runs (144 to 146 atoms): 49 to 137 s each on 16 vCPUs (AMD EPYC).", "HSE06-D3(BJ) single point in our DFT code, with a search for lower electronic states (146 atoms): 24 s on one H100.", "HSE06-D3(BJ) single point in our DFT code, with a search for lower electronic states (144 atoms): 24 s on one H200.", "r²SCAN+rVV10 force constants by finite differences in our DFT code, 2 runs (144 to 146 atoms): 583 to 2,028 s each on 16 vCPUs (AMD EPYC).", "r²SCAN+rVV10 force constants by finite differences in our DFT code (2 atoms): 37 s on 8 vCPUs (AMD EPYC)."]}